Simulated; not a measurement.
{"formula": "Bi2Se2S", "space_group": "R3m", "property": "point defect", "of": {"defect": "S vacancy"}, "method": {"name": "r²SCAN+rVV10 supercell at one k-point, searched from several starting structures in PBEsol, corrected for its size, and set against HSE06's band edges", "program": "VASP 6.6.1, with our DFT code for the band edges and the permittivity, and pydefect 0.10.1 for the correction", "known_error": "Seven anion vacancies' levels were 0.6 eV from measured ones on average; formation energies were 0.5 eV off for Schottky and Frenkel pairs, nearly all in halides, and a like calculation of neutral oxygen vacancies was 0.8 eV off."}, "notes": ["Charges from +2 to 0 were calculated, in a supercell of 50 atoms whose images lie 10.9 Å apart. There, at one mean-value k-point, away from Γ, VASP relaxed seven defect structures with PBEsol, and then, with r²SCAN+rVV10, the best at each charge that the defect held. A relaxation stops, often at its first step in the second functional, once it is predicted to gain under 4 meV more in the first or 8 meV in the second, and that gain is counted. One that runs out of steps may have up to 50 meV left. The size correction (after Kumagai and Oba) uses a static permittivity of 13 to 83 by axis.", "The remaining notes are on the crystal's structure and ground state.", "The ground state's two gaps alone don't show whether spin–orbit coupling has inverted the bands.", "Without spin–orbit coupling, the gap in r²SCAN+rVV10 of a compound of Pb, Bi or Po can be far wider than the real one, as it is in PbTe and Bi₂Te₃.", "With spin–orbit coupling a gap in r²SCAN+rVV10 is usually too narrow, unless the bands are inverted, so it needn't be nearer the real one than the gap without."], "caution": "Some of these results are doubtful; see the notes after them.", "values": {"host_band_gap_eV": 1.11, "stable_charges": [2, 0], "further_charges_may_be_stable": true, "transition_levels": [{"charges": "+2/0", "above_valence_band_eV": 0.89, "below_conduction_band_eV": 0.22}], "formation_energy_with_fermi_level_at_valence_band_top_eV": {"+2": -0.85, "+1": 0.15, "0": 0.94}, "formation_energy_with_fermi_level_in_mid_gap_eV": 0.26, "growth_for_these_energies": {"favours_the_defect": "most", "chemical_potentials_from_elements_at_0_K_eV": {"S": -0.76}, "in_equilibrium_with": ["the phases into which the crystal would decompose, in its place", "elemental Bi", "solid Bi₂S₃ from the Materials Project"]}, "opposite_growth": {"chemical_potentials_from_elements_at_0_K_eV": {"S": -0.03}, "in_equilibrium_with": ["the phases into which the crystal would decompose, in its place", "elemental Se", "solid Bi₂S₃ from the Materials Project", "solid Bi₂Se₃ from the Materials Project"], "adds_to_formation_energy_eV": 0.73}, "capture_of_a_carrier": {"charge_before": 0, "captures": "hole", "zero_phonon_line_eV": 0.79, "relaxation_energy_eV": 0.34, "mean_phonon_energy_meV": 12, "huang_rhys_factor": 29.4, "classical_barrier_to_nonradiative_capture_eV": 0.15, "emission_peak_if_radiative_eV": 0.45, "emission_width_at_300_K_eV": 0.32}}, "structure": {"cell": {"a": 4.104, "c": 28.899}, "sites": [["Bi", "3a", 0, 0, 0], ["Bi", "3a", 0, 0, 0.1981], ["Se", "3a", 0, 0, 0.3876], ["Se", "3a", 0, 0, 0.5985], ["S", "3a", 0, 0, 0.8168]], "relaxed_in": "r²SCAN+rVV10", "starting_structure": "a calculated one from the Open Quantum Materials Database"}, "ground_state": {"method": "r²SCAN+rVV10", "program": "our DFT code", "energy_above_hull_meV_per_atom": 23, "magnetic_order": "none"}, "notes_on_the_results": {"notes": ["Aligned by the mean electrostatic potential, HSE06's valence-band top lies 0.19 eV below r²SCAN+rVV10's, and its conduction-band bottom 0.06 eV above r²SCAN+rVV10's, whose gap is 0.87 eV with the supercell's settings. These values leave out spin–orbit coupling, which narrows the ground state's gap by 0.65 eV. Unless it is said below, a deep level stays put while those edges move, so its depth changes by that edge's shift.", "The level (+2/0) takes more than one electron at once (negative U), and there the charge +1 lies 0.10 eV higher.", "At a charge of +2, its 3 nearest Bi (at first 2.75 Å away) move about 0.15 Å outwards. At a charge of 0, its 3 nearest Bi (at first 2.75 Å away) move about 0.1 Å inwards.", "These energies put the crystal 21 meV per atom above its competing phases of other formulas, which is within the functional's error, so it is taken as level with them, which narrows the chemical potentials' range or fixes them.", "At a charge of 0 the defect can capture a hole from the valence-band top, which frees 0.79 eV. The atoms then move, by 4.9 amu^½ Å in mass-weighted distance, and give 0.34 eV to phonons, so the emission peaks at 0.45 eV. Of that relaxation, 0.08 eV is the correction for the cell's size, mostly for the ions' polarisation beyond it. The motion and its forces are only those within the cell. By the forces that set off that motion, the phonons' mean energy is 12 meV, and so the Huang–Rhys factor is 29. That makes the band 0.15 eV wide at half its height in the cold, and 0.32 eV at 300 K. The two states' parabolas cross 0.15 eV up, which is the classical barrier to capture without light. Any error in HSE06's gap passes into these energies. This capture is at the level (+1/0), 0.79 eV above the valence-band top and 0.32 eV below the conduction-band bottom. That isn't among the levels above, since the state at a charge of +1 misses being stable by 0.10 eV where it comes nearest. In that state, with one unpaired electron and 56% of the atoms' spin on three Bi and one Se, its 3 nearest Bi (at first 2.75 Å away) move by under 0.05 Å on average. Stiff modes rule the phonons' mean energy, so the Huang–Rhys factor is a lower bound. In our tests in GaN, this method's emission peaks were 0.15 to 0.9 eV too low.", "No run was made at a negative charge, since the search stops where PBEsol shows no level of the defect's own for more electrons, so such a state isn't ruled out.", "With the Fermi level less than 0.42 eV above the valence-band top its energy is below zero, so it would form until it had pushed the Fermi level back.", "The remaining notes are on the crystal's structure and ground state.", "The crystal lies 23 meV per atom above another structure of this formula, one built by analogy with a form of Bi₂Te₂S, in space group R-3m."]}, "run_times": {"this_property": ["Our DFT code, r²SCAN single point, 2 runs (5 atoms): 7 s (100 k-points) and 9 s (338 k-points) on 4 vCPUs (AMD EPYC).", "Our DFT code, r²SCAN single point with band energies, 2 runs (5 atoms, 200 k-points): 10 s (bands at 7 k-points) and 19 s (bands at 104 k-points) on 4 vCPUs (AMD EPYC).", "Our DFT code, HSE06 single point with band energies (5 atoms, 121 k-points, bands at 5 k-points): 90 s on 16 vCPUs (AMD EPYC).", "Our DFT code, r²SCAN single point with band energies (5 atoms, 144 k-points, bands at 4 k-points): 7 s on 4 vCPUs (AMD EPYC).", "Our DFT code, r²SCAN DFPT Γ-point phonons, permittivity and Born charges with their ground state (5 atoms, 200 k-points, 675-point k-mesh for the density and further k-points of its own for the field's response): 69 s on 16 vCPUs (AMD EPYC).", "pydefect, finite-size charge corrections, 8 runs: 2 to 4 s each on 4 vCPUs, summing to 25 s.", "Its runs, timed or not, include those on the perfect crystal, and any on an element, but not those behind its hull of competing phases."]}}